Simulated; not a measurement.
{"formula": "Li6CeU2N6", "space_group": "P-3", "property": "band gap", "method": {"name": "HSE06, without phonons or spin–orbit coupling", "program": "dft", "known_error": "We have no test on such magnets, and in our tests on four magnetic dioxides of actinides HSE06 missed the measured gap by 0.3 eV on average."}, "notes": ["The least direct gap is taken within one spin.", "HSE06 with spin–orbit coupling isn't set up here for magnets.", "Spin–orbit coupling, which is left out, splits a partly filled f shell, and may change this gap markedly.", "The remaining notes are on the crystal's structure and ground state.", "r²SCAN leaves the 4f electron of trivalent Ce at the Fermi level, which can make an insulator a metal. A partly filled 4f shell has several states in r²SCAN, and a calculation can end in one that is up to 0.1 eV per atom above the lowest.", "A partly filled 5f shell has several states in r²SCAN, and a calculation can end in one that is up to 0.1 eV per atom above the lowest, with another gap and another ranking of the magnetic orders. In our tests, r²SCAN's volumes for metals with moments on uranium ran from 4% too small to 7% too large. In our tests against measurement, r²SCAN bound U₂N₃ too strongly, by 0.12 to 0.15 eV per atom, though it had UN's formation energy right.", "DFT can miss strong correlation in the 5f bands of uranium, so the real states at the Fermi level may be quite different.", "r²SCAN can give a metal moments that are too large, or that the real one lacks, and can choose the wrong order."], "caution": "Some of these results are doubtful; see the notes after them.", "structure": {"cell": {"a": 6.191, "c": 5.432}, "sites": [["Li", "6g", 0.0595, 0.3734, 0.4052], ["Ce", "1a", 0, 0, 0], ["U", "2d", "1/3", "2/3", 0.9778], ["N", "6g", 0.0104, 0.6489, 0.2245]], "relaxed_in": "r²SCAN", "starting_structure": "a calculated one, made by putting other elements into a structure from the Materials Project or the Crystallography Open Database and relaxing it with the learned potential PET-OMat"}, "values": {"band_gap_eV": 0.44, "gap_type": "indirect", "valence_top_at": "L", "conduction_bottom_at": "Γ", "least_direct_gap_eV": 0.88, "least_direct_gap_at": "M", "band_gap_with_spin_orbit_eV": null}, "ground_state": {"method": "r²SCAN", "program": "dft", "energy_above_hull_meV_per_atom": 2, "band_gap_eV": 0.0, "band_gap_with_spin_orbit_eV": 0.0, "magnetic_order": "ferromagnetic", "kind_of_order_is_decided_in_this_method": false}, "notes_on_the_results": {"notes": ["Both edges belong to the majority spin.", "HSE06's state is the lower of two that were found with the d or f orbitals filled differently, by 14 meV per atom.", "The remaining notes are on the crystal's structure and ground state.", "The ground state's moments on uranium are the spins alone, without the orbital moments that spin–orbit coupling brings. The real moments on uranium, and their order, may be quite different, and in many such metals they vanish.", "The magnetic order is undecided, since the lowest states are too close to rank with confidence."]}, "run_times": {"this_property": ["HSE06 single point with band energies, 3 runs (15 atoms, 96 k-points, spin-polarised): from 7.3 min (bands at 5 k-points) to 82 min (bands at 9 k-points) on 16 vCPUs, summing to 2.6 h.", "PBEsol+U single point, 6 runs (15 atoms, 18 k-points, spin-polarised): 23 s to 3.2 min each on 4 vCPUs, summing to 12 min.", "PBEsol+U search for the lowest filling of the orbitals (15 atoms, 18 k-points, spin-polarised, light settings): 3.1 min on 4 vCPUs (AMD EPYC).", "Together these used 42 vCPU-hours."]}}